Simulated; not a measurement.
{"formula": "MgGaAl6", "space_group": "Amm2", "property": "orbital make-up of the electronic states", "method": {"name": "r²SCAN, with Löwdin's projections of the states", "program": "our DFT code", "known_error": "In our tests on 61 crystals, our DFT code and VASP agreed within 0.05 eV on a centre and 1 point on a share nine times in ten, but another choice of orbitals often changes a share by 10 to 60% of itself, and typically moves a centre by 0.1 eV, or by 0.3 for an early metal's d and 0.7 for a metal's p."}, "notes": ["Our DFT code projects the states on free atoms' orbitals, made orthogonal by Löwdin's method, and our own script averages over energy, so counts and shares are approximate.", "A shell's centre is the mean energy of the middle 80% of its filled states, over all its element's atoms, and its marks are the means around their 10% and 90% points. Its count includes its share of the bonds, so a formally empty shell has one too.", "Energies are from the Fermi level, and states are counted down to −17 eV. A shell may have gaps between its marks, so its centre is a mean and needn't be a level. Weight in a distant band can pull a mark far out, and the centre too.", "Densities of states are of both spins, and are converged to about 5%, except beside narrow peaks and in dips. Those at the Fermi level are averaged over about 0.1 eV, so beside a steep edge they take in its tail.", "The rest of the states lies in shells that aren't named, such as most elements' outer s, or in no orbital, as between the atoms. Most metals' empty p shells aren't projected on, so their neighbours' counts and shares take in part of that weight."], "values": {"filled_shells": {"Ga 4s": {"electrons_per_atom": 1.2, "centre_eV": -5.98, "lower_mark_eV": -10.2, "upper_mark_eV": -1.3}, "Ga 4p": {"electrons_per_atom": 2.3, "centre_eV": -4.03, "lower_mark_eV": -8.4, "upper_mark_eV": -0.8}, "Al 3p": {"electrons_per_atom": 2.1, "centre_eV": -4.31, "lower_mark_eV": -8.8, "upper_mark_eV": -0.8}}, "states_at_the_fermi_level_per_eV_per_atom": 0.33, "mean_states_per_eV_per_atom_in_ranges_from_the_fermi_level": {"−1.5 to 0 eV": 0.35, "−0.3 to 0 eV": 0.34, "0 to 0.3 eV": 0.35, "0 to 1.5 eV": 0.38}, "shares_at_the_fermi_level_percent": {"Al 3p": 55, "Ga 4p": 9, "Ga 4s": 3, "the rest": 32}, "states_at_the_fermi_level_per_eV_per_atom_of_its_element": {"Ga 4s": 0.085, "Ga 4p": 0.25, "Al 3p": 0.24}}, "structure": {"cell": {"a": 4.062, "b": 8.113, "c": 8.086}, "sites": [["Mg", "2a", 0, 0, 0], ["Ga", "2b", 0.5, 0, 0.2477], ["Al", "2a", 0, 0, 0.4957], ["Al", "2b", 0.5, 0, 0.7427], ["Al", "4d", 0, 0.2458, 0.7469], ["Al", "4e", 0.5, 0.2437, 0.4951]], "relaxed_in": "r²SCAN", "starting_structure": "a calculated one from the Alexandria database"}, "ground_state": {"method": "r²SCAN", "program": "our DFT code", "energy_above_hull_meV_per_atom": 66, "magnetic_order": "none"}, "notes_on_the_results": {"notes": ["Within 1.5 eV of the Fermi level the density of states, per eV and atom and averaged over about 0.1 eV, is highest (0.42) at +1.15 eV. Within 1.5 eV of the Fermi level it is lowest (0.33) at −0.90 eV."]}, "run_times": {"this_property": ["Our DFT code, r²SCAN single point with density of states (8 atoms, 324 k-points, 2,304-point k-mesh for the density of states): 18 s on 16 vCPUs (AMD EPYC)."]}}